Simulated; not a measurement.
{"formula": "CaPdPtIn", "space_group": "F-43m", "property": "orbital make-up of the electronic states", "method": {"name": "r²SCAN, with Löwdin's projections of the states", "program": "our DFT code", "known_error": "In our tests on 61 crystals, our DFT code and VASP agreed within 0.05 eV on a centre and 1 point on a share nine times in ten, but another choice of orbitals often changes a share by 10 to 60% of itself, and typically moves a centre by 0.1 eV, or by 0.3 for an early metal's d and 0.7 for a metal's p."}, "notes": ["Our DFT code projects the states on free atoms' orbitals, made orthogonal by Löwdin's method, and our own script averages over energy, so counts and shares are approximate.", "A shell's centre is the mean energy of the middle 80% of its filled states, over all its element's atoms, and its marks are the means around their 10% and 90% points. Its count includes its share of the bonds, so a formally empty shell has one too.", "Energies are from the Fermi level, and states are counted down to −12 eV, or −17 for In 5s and In 5p. A shell may have gaps between its marks, so its centre is a mean and needn't be a level. Weight in a distant band can pull a mark far out, and the centre too.", "Densities of states are of both spins, and are converged to about 5%, except beside narrow peaks and in dips. Those at the Fermi level are averaged over about 0.1 eV, so beside a steep edge they take in its tail.", "The rest of the states lies in shells that aren't named, such as most elements' outer s, or in no orbital, as between the atoms. Most metals' empty p shells aren't projected on, so their neighbours' counts and shares take in part of that weight.", "The empty d shell of Ca is projected on for the shares, and not for the counts.", "The d shell of Ca is wide enough to take in part of the neighbours' states, so its weight at the Fermi level can be too high.", "These states are calculated without spin–orbit coupling, which would split In 5p and Pt 5d."], "structure": {"cell": {"a": 6.715}, "sites": [["Ca", "4a", 0, 0, 0], ["Pd", "4c", 0.25, 0.25, 0.25], ["Pt", "4d", 0.75, 0.75, 0.75], ["In", "4b", 0.5, 0.5, 0.5]], "relaxed_in": "r²SCAN", "starting_structure": "a calculated one from the Alexandria database"}, "values": {"filled_shells": {"Pd 4d": {"electrons_per_atom": 9.5, "centre_eV": -2.83, "lower_mark_eV": -4.0, "upper_mark_eV": -1.8}, "Pt 5d": {"electrons_per_atom": 9.3, "centre_eV": -2.98, "lower_mark_eV": -4.1, "upper_mark_eV": -1.8}, "In 5s": {"electrons_per_atom": 1.3, "centre_eV": -5.95, "lower_mark_eV": -7.5, "upper_mark_eV": -1.3}, "In 5p": {"electrons_per_atom": 2.3, "centre_eV": -3.08, "lower_mark_eV": -4.9, "upper_mark_eV": -0.4}}, "states_at_the_fermi_level_per_eV_per_atom": 0.44, "mean_states_per_eV_per_atom_in_ranges_from_the_fermi_level": {"−1.5 to 0 eV": 0.38, "−0.3 to 0 eV": 0.46, "0 to 0.3 eV": 0.43, "0 to 1.5 eV": 0.38}, "shares_at_the_fermi_level_percent": {"In 5p": 34, "Pt 5d": 18, "Ca 3d": 14, "Pd 4d": 13, "In 5s": 5, "the rest": 16}, "states_at_the_fermi_level_per_eV_per_atom_of_its_element": {"Ca 3d": 0.25, "Pd 4d": 0.23, "Pt 5d": 0.31, "In 5s": 0.089, "In 5p": 0.59}}, "ground_state": {"method": "r²SCAN", "program": "our DFT code", "energy_above_hull_meV_per_atom": 116, "magnetic_order": "none"}, "notes_on_the_results": {"notes": ["Within 1.5 eV of the Fermi level the density of states, per eV and atom and averaged over about 0.1 eV, is highest (0.58) at the lower end of that range. Within 1.5 eV of the Fermi level it is lowest (0.27) at −0.90 eV."]}, "run_times": {"this_property": ["Our DFT code, r²SCAN single point with density of states, 2 runs (4 atoms, 9×9×9 k-mesh, 17×17×17 k-mesh for the density of states): 38 s each on 4 vCPUs (Intel Xeon).", "Of these, the runs added for the analysis of the shells (methods run: r²SCAN) used 2.5 vCPU-minutes.", "Of these, the runs added for the analysis of the Fermi level (methods run: r²SCAN) used 2.5 vCPU-minutes.", "A calculation may also rest on runs that weren't added for it."]}}